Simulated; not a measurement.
{"formula": "V3Ga2Al", "space_group": "Cmmm", "property": "Bader charges", "method": {"name": "r²SCAN, with Bader's analysis of the density", "program": "our DFT code", "known_error": "In our tests on over 100 crystals, our DFT code's and VASP's mean charges of an element differed by 0.01 e in the median, and by about 0.3 e at most, in perchlorates, where our DFT code's match a calculation with all the electrons."}, "notes": ["Sites are numbered by element in the order of the structure's list, and are given only where an element's atoms differ by 0.05 e or more.", "A Bader charge is not an oxidation state: in a salt it's usually smaller, and in an alloy it also counts how the atoms share the space.", "Our own script averages the atoms' charges, and gives any maximum of the density on a bond between two like atoms of a non-metal or metalloid to those atoms.", "Electrons between the atoms, as in an electride, count as an atom's unless the density has a maximum there.", "The remaining notes are on the crystal's structure and ground state.", "r²SCAN can give a metal moments that are too large, or that the real one lacks, and can choose the wrong order.", "r²SCAN's large moments on V made several metals' volumes over 5% too large in our tests."], "values": {"mean_charges_e": {"V": 0.54, "Ga": -0.97, "Al": 0.32}, "charges_of_unlike_sites_e": {"V1": 0.48, "V2": 0.57}, "mean_basin_volumes_Å3": {"V": 12.5, "Ga": 18.1, "Al": 12.9}}, "structure": {"cell": {"a": 3.843, "b": 11.618, "c": 3.885}, "sites": [["V", "2a", 0, 0, 0], ["V", "4i", 0, 0.3324, 0], ["Ga", "4j", 0, 0.1656, 0.5], ["Al", "2c", 0.5, 0, 0.5]], "relaxed_in": "r²SCAN", "starting_structure": "a calculated one from the Alexandria database"}, "ground_state": {"method": "r²SCAN", "program": "our DFT code", "energy_above_hull_meV_per_atom": 9, "magnetic_order": "antiferromagnetic"}, "run_times": {"this_property": ["Our DFT code, r²SCAN single point with Bader charges (12 atoms, 540 k-points, spin-polarised): 29 s on 16 vCPUs (AMD EPYC)."]}}